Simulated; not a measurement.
{"material": "amorphous Fe₅₉B₃₂Hf₉", "nominal_atomic_percent": {"B": 32.0, "Fe": 59.0, "Hf": 9.0}, "how_its_cells_were_made": "The learned potential PET-OMat-S 1.0 cooled 4 melts of about 100 atoms (starting temperature 3300 to 4200 K) at 92 to 120 K/ps, with its pressure corrected to DFT's, to 45% of their starting temperature, and then to 300 K in a few ps. VASP, in r²SCAN at one k-point, with collinear spin from a ferromagnetic start, then relaxed each glass's atoms and volume at 0 K. So fast a quench leaves more disorder than a real glass has, and the composition may really crystallise or unmix.", "cell": "Number 3 of 4. One cell's values scatter about the glass's.", "atoms_in_the_cell": {"B": 32, "Fe": 59, "Hf": 9}, "structure": {"method": "A learned potential's quench, relaxed in r²SCAN by VASP.", "cubic_cell_side_angstrom": 10.155, "positions_angstrom": {"B": [[1.19, 8.43, 0.34], [9.43, 0.82, 1.68], [5.9, 2.89, 2.44], [2.88, 1.85, 7.33], [5.03, 0.34, 4.78], [0.01, 7.06, 0.44], [9.59, 3.71, 4.23], [1.16, 9.78, 9.39], [6.08, 1.88, 0.95], [1.76, 7.26, 4.41], [8.04, 8.21, 3.19], [0.81, 2.65, 9.37], [1.54, 8.61, 7.75], [9.7, 6.45, 8.94], [1.82, 5.51, 4.75], [3.82, 10.12, 0.44], [8.16, 9.16, 9.61], [2.07, 1.68, 2.8], [4.65, 7.73, 2.97], [8.45, 1.55, 7.27], [9.43, 3.05, 0.03], [2.65, 3.23, 2.14], [4.24, 8.12, 7.35], [3.62, 3.4, 7.39], [0.13, 0.29, 4.9], [2.92, 7.87, 3.22], [6.86, 6.24, 1.16], [5.38, 0.25, 1.05], [3.34, 0.27, 4.97], [0.46, 5.24, 7.91], [3.15, 6.32, 0.26], [4.8, 4.16, 6.34]], "Fe": [[1.63, 3.4, 7.69], [8.08, 2.4, 1.53], [5.68, 3.88, 4.47], [8.66, 9.67, 6.1], [6.88, 1.05, 5.54], [5.16, 4.28, 8.31], [1.89, 1.64, 5.26], [1.81, 9.8, 3.55], [4.12, 9.82, 2.82], [6.15, 0.98, 2.99], [6.44, 5.91, 9.18], [9.44, 3.27, 8.09], [0.92, 2.52, 1.25], [3.14, 3.97, 5.25], [3.96, 8.38, 5.09], [8.36, 5.53, 7.6], [10.14, 1.75, 3.35], [3.88, 2.09, 3.8], [6.28, 8.92, 4.28], [0.43, 4.37, 5.95], [0.46, 4.73, 9.93], [4.23, 6.6, 8.86], [1.64, 9.1, 5.74], [3.85, 6.08, 4.15], [7.07, 4.62, 2.44], [7.38, 0.27, 0.77], [4.85, 6.21, 1.34], [4.32, 4.27, 2.55], [7.44, 0.18, 8.2], [8.03, 5.05, 4.8], [9.62, 0.93, 9.83], [2.38, 1.28, 9.43], [10.1, 5.89, 4.01], [7.84, 7.92, 7.76], [7.97, 7.43, 5.18], [8.75, 6.59, 2.19], [7.5, 2.46, 9.3], [6.29, 6.52, 3.44], [9.23, 8.95, 1.37], [6.44, 8.49, 1.89], [9.9, 8.55, 8.94], [8.12, 7.21, 10.07], [8.39, 0.11, 3.48], [8.24, 4.78, 0.11], [7.76, 2.72, 3.87], [1.01, 7.94, 2.29], [3.34, 10.04, 7.07], [3.01, 8.95, 9.12], [5.8, 9.41, 6.68], [9.49, 4.2, 2.23], [3.28, 8.12, 1.21], [1.7, 0.16, 1.23], [1.45, 3.6, 3.78], [4.62, 1.94, 6.12], [1.62, 6.77, 9.21], [5.87, 3.88, 0.46], [9.37, 2.13, 5.58], [9.9, 8.45, 4.14], [3.97, 1.85, 1.35]], "Hf": [[0.63, 0.81, 7.43], [2.77, 6.03, 6.93], [5.67, 8.6, 9.42], [1.85, 5.63, 2.08], [4.99, 1.46, 8.85], [5.82, 6.44, 6.37], [0.04, 7.18, 6.53], [3.11, 4.02, 9.9], [7.03, 3.42, 6.78]]}}, "density": {"method": "The volume that VASP's r²SCAN gave after the learned potential's quench.", "known_error": "Against 31 measured amorphous metals it was 3% high on average, and its root-mean-square error in a change was 9%.", "g_per_cm3": 8.32}}